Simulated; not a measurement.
{"material": "amorphous SiO₂/largely crystalline HfO₂ with an oxide layer of P, at 3.6×10¹⁴ cations/cm²", "family": "thinner and thicker dipole layers between amorphous silica and largely crystalline hafnia", "design": {"dopant": "P", "codopant": null, "share": 50, "cations": 4}, "added_cations_1e14_per_cm2": {"P": 3.63}, "method": "Learned potentials made this structure. NEP89 quenched the two films, and PET-MAD relaxed them, and then, with every mass set to 25 u, melted the middle of the stack at 5000 K, held it at 3200 K for 4.5 ps, cooled it to 1400 K in 9 ps and then to 100 K, and relaxed it. r²SCAN at 500 eV (PAW, Γ point, dipole correction) then relaxed it for up to 12 steps, towards 0.12 eV/Å. Atoms tagged 0 stayed where the potentials put them, and those tagged 2 moved as one body. The undoped stacks' and crystalline oxides' values were calculated beforehand in the DFT code, with the same PAW files. A threshold shift is the vacuum step of a blank, which is the same stack with a layer of HfO₂, less this stack's. In trials with P alone, at eight cations a cell, no chain of bonds joined the silica to the hafnia in 3 of 16 cells. The shift of such a cell is that of two separate faces with the oxide between them, and not of a bonded gate stack. The blank's layer has as many cations as this one. What HSE06 adds to the blank is taken from a blank with eight. No cell was tested for whether bonds still join the silica to the hafnia.", "check_against_measurements": "At this dose the method failed its check. With La, Al and Y, mean shifts from the blank were 0.165 V off, where predicting no shift gives 0.166, though the three came out in the measured order. From the stack with no layer, which wasn't the check's zero, they were 0.05 V off. The measured values were interpolated or scaled from other doses, and the other elements and quantities are unchecked at this one. No measured shift was compared for P.", "limits": "There is no silicon channel, gate metal or fixed charge, and the layer was put at the interface by hand. The potentials have no explicit long-range electrostatics. PET-MAD's energies favour large dipoles more than r²SCAN's do, so it probably exaggerates differences between layers. The slab's free faces can set its gap. The melt's height is fixed by an assumed volume for each oxide, which the added thickness mostly repeats.", "note": "This is one small glass. Its step scatters from glass to glass by 0.6 to 1.2 V, depending on the layer, so only the mean of many is a prediction. A state's shares are as the DFT code divides it among the atoms, and another division would give other shares.", "zero_of_the_shifts": "The blank only adds HfO₂ to HfO₂, which should shift nothing, yet its vacuum step lies 0.21 ± 0.05 V from that of the stack with no layer, for an unknown cause. So the zero of these shifts is unsure by about that much, and those from the blank were mostly more negative than the measured ones.", "threshold_shift_of_all_cells_V": {"mean": -0.43, "standard_error": 0.091, "cells": 123, "mean_from_the_stack_with_no_layer": -0.207}, "r2SCAN": {"vacuum_step_hafnia_less_silica_eV": -0.127, "slab_gap_eV": 4.105, "highest_filled_state_shares": {"O": 0.94, "Si": 0.0, "Hf": 0.05, "P": 0.0}, "lowest_empty_state_shares": {"O": 0.73, "Si": 0.26, "Hf": 0.01, "P": 0.01}, "threshold_shift_V": -1.444, "largest_force_left_eV_per_angstrom": 0.096, "dopants": {"P": {"effective_coordination_number": 3.89, "oxygen_bond_angstrom": 1.537, "share_of_its_oxygens_on_Si": 0.13, "share_of_its_oxygens_on_Hf": 0.8}}, "Si_O_Si_bridges": 47, "oxygens_on_one_Si": 2, "O_O_bonds": 0}, "structure_from_the_learned_potentials": {"cell_angstrom": [10.5, 10.5, 28.0], "elements": "O O O O O Si Si O O O O O O O Si O O Si O O O Si Si Si Si O O Si O O O Si O Si O O O O O O O Si O O O Si O Si O O Si Si O O Si O Si O O Si Si O O O Si O Si O O Si O Si Hf Hf Hf Hf Hf O O O O Hf O O Hf O Hf Hf Hf O O O O Hf O Hf O O O O O O O O O O O O O O O Hf Hf O Hf O Hf O O O Hf O Hf O O O O Hf O Hf O Hf Hf Hf O O O O O O O O O Hf P O O P O O O P O O O O O P", "tags": "11101111001111100001111010001011000001101101100001000001001011000110000121212121212221212211122211122221221121121221221211112211111121221221221111111111111111", "positions_angstrom": [[3.104, 8.703, 12.427], [2.4, 7.576, 10.205], [2.237, 4.652, 9.843], [6.349, 4.383, 5.582], [7.014, 8.822, 9.288], [3.278, 7.291, 11.546], [1.979, 4.62, 11.443], [4.849, 7.136, 11.195], [3.03, 7.819, 5.934], [0.044, 4.913, 8.313], [10.265, 0.193, 9.977], [8.196, 3.482, 11.906], [7.724, 9.212, 11.876], [6.023, 4.855, 11.169], [2.712, 10.162, 11.735], [4.617, 9.996, 6.103], [5.6, 1.878, 5.588], [1.66, 4.864, 8.369], [2.139, 3.711, 7.337], [2.587, 5.964, 12.158], [7.589, 6.905, 11.031], [6.688, 3.392, 11.268], [2.474, 8.832, 9.201], [7.954, 4.515, 5.846], [6.128, 6.325, 10.584], [3.749, 8.804, 8.283], [10.024, 2.492, 7.268], [2.183, 3.877, 5.716], [6.669, 2.763, 9.755], [4.959, 3.397, 7.662], [1.192, 10.334, 12.233], [9.712, 3.424, 11.275], [3.728, 3.622, 5.286], [8.817, 10.15, 5.983], [9.662, 0.844, 5.251], [1.021, 2.878, 5.12], [1.15, 9.013, 8.281], [5.554, 2.6, 12.129], [6.19, 6.398, 8.968], [2.187, 6.271, 7.774], [0.337, 4.565, 11.64], [4.05, 2.314, 11.549], [5.723, 0.973, 8.061], [9.477, 8.401, 9.767], [2.694, 10.129, 10.133], [6.803, 7.678, 8.133], [1.872, 5.429, 5.307], [10.202, 9.527, 8.765], [5.679, 7.827, 6.964], [3.653, 0.871, 12.157], [5.149, 3.364, 6.034], [10.038, 2.383, 5.64], [9.385, 9.998, 7.484], [8.171, 4.303, 7.462], [5.798, 0.552, 6.479], [4.152, 2.244, 9.918], [9.48, 3.697, 8.21], [8.848, 3.365, 5.1], [0.06, 2.132, 11.707], [4.233, 8.568, 6.769], [8.028, 8.37, 10.505], [9.342, 3.224, 9.717], [7.244, 10.468, 6.099], [8.555, 5.945, 5.33], [9.135, 7.288, 6.049], [2.885, 3.376, 11.972], [5.371, 2.353, 8.846], [8.223, 7.359, 7.408], [0.26, 7.228, 6.227], [1.817, 6.752, 6.262], [8.934, 8.699, 5.248], [10.417, 0.554, 11.568], [1.027, 1.307, 22.464], [5.176, 4.78, 18.711], [3.621, 3.057, 21.379], [2.517, 9.237, 14.875], [8.87, 6.557, 21.355], [1.062, 3.061, 18.879], [2.505, 4.805, 21.083], [6.41, 4.699, 17.021], [7.75, 4.808, 21.071], [2.58, 3.299, 17.499], [4.992, 3.061, 22.852], [7.434, 10.051, 22.889], [6.286, 1.305, 22.475], [7.56, 8.271, 18.046], [3.622, 6.558, 21.376], [7.501, 2.971, 17.167], [8.868, 10.056, 21.354], [2.178, 3.054, 22.9], [3.734, 4.916, 17.281], [5.868, 9.384, 16.069], [6.542, 7.031, 15.54], [6.287, 4.806, 22.472], [10.236, 3.056, 22.83], [1.031, 4.804, 22.465], [4.272, 7.919, 14.702], [6.976, 0.106, 13.848], [1.386, 0.807, 17.58], [5.031, 1.313, 20.893], [5.032, 8.307, 20.892], [7.435, 6.557, 22.886], [2.177, 6.557, 22.892], [0.984, 7.507, 18.58], [7.751, 8.306, 21.068], [10.279, 1.31, 20.874], [3.764, 3.069, 19.253], [6.322, 3.084, 18.897], [10.279, 8.311, 20.876], [0.589, 8.152, 14.539], [6.737, 2.462, 15.444], [6.288, 8.304, 22.47], [7.649, 6.279, 17.183], [7.435, 3.058, 22.888], [1.03, 8.308, 22.463], [3.821, 6.65, 19.29], [3.62, 10.06, 21.375], [4.991, 10.06, 22.847], [9.104, 6.433, 19.09], [2.176, 10.057, 22.896], [5.092, 1.417, 18.732], [9.863, 9.132, 16.578], [10.318, 1.421, 18.795], [2.426, 8.426, 16.57], [10.238, 6.558, 22.83], [4.991, 6.558, 22.852], [3.814, 0.19, 14.857], [9.712, 8.345, 18.522], [1.311, 5.129, 17.47], [5.676, 8.23, 18.848], [6.424, 6.314, 18.984], [10.256, 4.713, 18.653], [8.868, 3.058, 21.356], [2.579, 6.782, 17.677], [2.503, 1.309, 21.08], [10.279, 4.805, 20.878], [8.906, 4.586, 17.173], [2.506, 8.31, 21.082], [5.029, 4.811, 20.893], [4.557, 9.979, 19.13], [10.235, 10.062, 22.829], [7.75, 1.306, 21.077], [1.481, 2.632, 15.886], [5.552, 0.869, 15.644], [9.808, 8.239, 15.333], [4.169, 1.886, 16.986], [9.259, 0.29, 12.707], [8.113, 9.89, 13.245], [9.225, 6.926, 15.834], [9.026, 2.948, 19.144], [8.715, 8.829, 14.225], [5.364, 7.971, 15.754], [4.746, 7.532, 17.154], [9.332, 10.173, 19.246], [9.799, 1.631, 16.705], [6.607, 0.984, 17.508], [0.97, 0.278, 15.125], [0.774, 1.301, 16.21]]}, "structure_after_r2SCAN": {"cell_angstrom": [10.5, 10.5, 28.0], "elements": "O O O O O Si Si O O O O O O O Si O O Si O O O Si Si Si Si O O Si O O O Si O Si O O O O O O O Si O O O Si O Si O O Si Si O O Si O Si O O Si Si O O O Si O Si O O Si O Si Hf Hf Hf Hf Hf O O O O Hf O O Hf O Hf Hf Hf O O O O Hf O Hf O O O O O O O O O O O O O O O Hf Hf O Hf O Hf O O O Hf O Hf O O O O Hf O Hf O Hf Hf Hf O O O O O O O O O Hf P O O P O O O P O O O O O P", "tags": "11101111001111100001111010001011000001101101100001000001001011000110000121212121212221212211122211122221221121121221221211112211111121221221221111111111111111", "positions_angstrom": [[3.095, 8.666, 12.369], [2.406, 7.547, 10.169], [2.245, 4.635, 9.833], [6.349, 4.383, 5.582], [7.034, 8.814, 9.268], [3.296, 7.258, 11.501], [1.983, 4.597, 11.436], [4.864, 7.141, 11.138], [3.03, 7.819, 5.934], [0.044, 4.913, 8.313], [10.23, 0.168, 9.985], [8.189, 3.512, 11.887], [7.814, 9.179, 11.753], [5.99, 4.839, 11.127], [2.74, 10.158, 11.73], [4.617, 9.996, 6.103], [5.6, 1.878, 5.588], [1.66, 4.864, 8.369], [2.139, 3.711, 7.337], [2.611, 5.939, 12.128], [7.617, 6.846, 10.958], [6.685, 3.394, 11.262], [2.473, 8.827, 9.2], [7.954, 4.515, 5.846], [6.13, 6.304, 10.554], [3.749, 8.804, 8.283], [10.024, 2.492, 7.268], [2.183, 3.877, 5.716], [6.677, 2.761, 9.745], [4.959, 3.397, 7.662], [1.221, 10.338, 12.187], [9.705, 3.42, 11.277], [3.728, 3.622, 5.286], [8.817, 10.15, 5.983], [9.662, 0.844, 5.251], [1.021, 2.878, 5.12], [1.15, 9.013, 8.281], [5.562, 2.594, 12.121], [6.187, 6.386, 8.936], [2.187, 6.271, 7.774], [0.346, 4.547, 11.622], [4.062, 2.306, 11.547], [5.723, 0.973, 8.061], [9.516, 8.334, 9.696], [2.72, 10.116, 10.127], [6.803, 7.678, 8.133], [1.872, 5.429, 5.307], [10.202, 9.527, 8.765], [5.679, 7.827, 6.964], [3.699, 0.853, 12.141], [5.149, 3.364, 6.034], [10.038, 2.383, 5.64], [9.385, 9.998, 7.484], [8.171, 4.303, 7.462], [5.798, 0.552, 6.479], [4.156, 2.242, 9.912], [9.48, 3.697, 8.21], [8.848, 3.365, 5.1], [0.011, 2.11, 11.719], [4.233, 8.568, 6.769], [8.078, 8.301, 10.436], [9.355, 3.21, 9.711], [7.244, 10.468, 6.099], [8.555, 5.945, 5.33], [9.135, 7.288, 6.049], [2.876, 3.343, 11.959], [5.376, 2.354, 8.849], [8.223, 7.359, 7.408], [0.26, 7.228, 6.227], [1.817, 6.752, 6.262], [8.934, 8.699, 5.248], [10.418, 0.531, 11.578], [1.131, 0.902, 22.191], [5.256, 4.369, 18.446], [3.726, 2.653, 21.106], [2.522, 8.858, 14.682], [8.974, 6.153, 21.083], [1.14, 2.673, 18.609], [2.61, 4.401, 20.811], [6.489, 4.295, 16.77], [7.854, 4.404, 20.798], [2.653, 2.879, 17.224], [5.097, 2.657, 22.58], [7.539, 9.647, 22.616], [6.391, 0.901, 22.202], [7.638, 7.88, 17.76], [3.727, 6.154, 21.104], [7.586, 2.576, 16.922], [8.972, 9.652, 21.082], [2.283, 2.65, 22.627], [3.819, 4.495, 17.01], [5.957, 8.96, 15.707], [6.522, 6.57, 15.279], [6.391, 4.402, 22.2], [10.341, 2.652, 22.558], [1.136, 4.4, 22.193], [4.275, 7.499, 14.434], [6.97, -0.08, 13.702], [1.448, 0.411, 17.308], [5.136, 0.909, 20.621], [5.136, 7.903, 20.619], [7.54, 6.153, 22.614], [2.282, 6.153, 22.62], [0.994, 6.904, 18.341], [7.856, 7.902, 20.795], [10.383, 0.906, 20.601], [3.84, 2.671, 18.985], [6.406, 2.672, 18.638], [10.384, 7.906, 20.603], [0.572, 7.811, 14.192], [6.762, 2.108, 15.23], [6.393, 7.9, 22.198], [7.708, 5.873, 16.905], [7.539, 2.654, 22.616], [1.135, 7.904, 22.191], [3.897, 6.231, 19.014], [3.724, 9.656, 21.103], [5.095, 9.656, 22.575], [9.119, 6.018, 18.82], [2.281, 9.653, 22.624], [5.163, 1.016, 18.477], [9.993, 8.675, 16.366], [10.402, 1.035, 18.543], [2.383, 7.945, 16.319], [10.342, 6.154, 22.557], [5.095, 6.154, 22.579], [3.828, -0.214, 14.694], [9.782, 7.918, 18.306], [1.392, 4.666, 17.119], [5.744, 7.836, 18.574], [6.475, 5.933, 18.686], [10.361, 4.355, 18.365], [8.972, 2.653, 21.083], [2.641, 6.317, 17.41], [2.608, 0.905, 20.808], [10.384, 4.401, 20.605], [8.995, 4.204, 16.893], [2.61, 7.906, 20.81], [5.134, 4.407, 20.62], [4.61, 9.578, 18.864], [10.339, 9.658, 22.557], [7.855, 0.902, 20.805], [1.542, 2.218, 15.599], [5.614, 0.478, 15.413], [9.847, 7.876, 15.072], [4.23, 1.488, 16.742], [9.303, 0.202, 12.735], [8.163, 9.747, 13.166], [9.21, 6.559, 15.466], [9.12, 2.561, 18.863], [8.715, 8.643, 14.094], [5.387, 7.564, 15.471], [4.763, 7.196, 16.886], [9.435, 9.769, 18.979], [9.851, 1.241, 16.441], [6.665, 0.552, 17.247], [0.976, -0.129, 14.878], [0.82, 0.912, 15.95]]}, "run_times": ["melt and quench of 2 cells with the learned potential PET-MAD, 64 runs (158 atoms): 2,179 to 6,415 s each on 4 vCPUs (AMD EPYC, Intel Xeon).", "r²SCAN relaxation, 128 runs (158 atoms): 103 to 735 s each on 16 vCPUs (AMD EPYC, Intel Xeon).", "HSE06 single point, 4 runs (158 atoms): 361 to 470 s each on 16 vCPUs (AMD EPYC)."]}